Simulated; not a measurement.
{"formula": "YIr2Al5", "space_group": "Immm", "property": "electric field gradients and quadrupole couplings", "method": {"name": "r²SCAN", "program": "dft", "known_error": "These runs use's own PAW data, which differ from the ground state's."}, "notes": ["The gradients are for atoms at rest. Vzz is the tensor's principal value of largest size. A coupling is the size of eQVzz/h, for the isotope's tabulated quadrupole moment Q (Stone, IAEA, INDC(NDS)-0833, 2021). A site's number counts its element's sites in the structure's order.", "Spin–orbit coupling is left out, which can move the gradients at and beside Ir. In our tests it moved some heavy elements' by next to nothing, and Bi's in Bi₂Se₃ by over half."], "caution": "Some of these results are doubtful; see the notes after them.", "structure": {"cell": {"a": 3.943, "b": 7.383, "c": 9.705}, "sites": [["Y", "2a", 0, 0, 0], ["Ir", "4j", 0.5, 0, 0.2522], ["Al", "2d", 0.5, 0, 0.5], ["Al", "8l", 0, 0.1884, 0.3435]], "relaxed_in": "r²SCAN", "starting_structure": "a guess, made by putting other elements into a known structure and scaling its cell"}, "values": {"sites": {"Y": {"Vzz_1e21_V_per_m2": 12.6, "asymmetry": 0.33}, "Ir": {"Vzz_1e21_V_per_m2": 7.1, "asymmetry": 0.82, "Vzz_axis": "along a", "isotope": "191Ir", "quadrupole_coupling_size_MHz": 140, "highest_NQR_line_MHz": 77.5}, "Al1": {"Vzz_1e21_V_per_m2": -6.04, "asymmetry": 0.08, "isotope": "27Al", "quadrupole_coupling_size_MHz": 21.4, "highest_NQR_line_MHz": 6.41}, "Al2": {"Vzz_1e21_V_per_m2": 1.91, "asymmetry": 0.81, "isotope": "27Al", "quadrupole_coupling_size_MHz": 6.77, "highest_NQR_line_MHz": 1.85}}}, "ground_state": {"method": "r²SCAN", "program": "dft", "energy_above_hull_meV_per_atom": 140, "magnetic_order": "none"}, "notes_on_the_results": {"notes": ["By Löwdin's projections in the DFT code, Ir's d orbitals hold 8.27 electrons, and dxy + dx²−y² − (dxz + dyz)/2 − dz² is −0.04, with z along the axis of Vzz. These counts move charge from anions to cations, so they compare only between sites with like neighbours, and to about 0.03 electron. A positive imbalance makes Vzz more positive, but uneven p orbitals, which aren't counted, often outweigh it.", "The gradient at Ir is less sure than the known error says.", "At Y, Al1 and Al2, a coarser mesh of k-points may change the gradient by up to a quarter, or by 0.04 × 10²¹ V/m² where it is small.", "Where the asymmetry is near 1, Vzz's sign and axis say little."]}, "run_times": {"this_property": ["r²SCAN single point with electric field gradients (8 atoms, 3,600 k-points): 67 s on 4 vCPUs (Intel Xeon).", "r²SCAN single point with electric field gradients on a coarser k-mesh as a check (8 atoms, 1,536 k-points): 44 s on 4 vCPUs (Intel Xeon).", "r²SCAN single point (8 atoms, 640 k-points): 18 s on 4 vCPUs (AMD EPYC).", "Together these used 8.6 vCPU-minutes."]}}